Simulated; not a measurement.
{"formula": "Mn3O4", "space_group": "C2/m", "property": "Bader charges", "method": {"name": "r²SCAN+U (U = 1.7 eV on Mn), with Bader's analysis of the density", "program": "our DFT code", "known_error": "In our tests on over 100 crystals, our DFT code's and VASP's mean charges of an element differed by 0.01 e in the median, and by about 0.3 e at most, in perchlorates, where our DFT code's match a calculation with all the electrons."}, "notes": ["Sites are numbered by element in the order of the structure's list, and are given only where an element's atoms differ by 0.05 e or more.", "A Bader charge is not an oxidation state: in a salt it's usually smaller, and in an alloy it also counts how the atoms share the space.", "Our own script averages the atoms' charges, and gives any maximum of the density on a bond between two like atoms of a non-metal or metalloid to those atoms.", "The remaining notes are on the crystal's structure and ground state.", "In our tests on oxides, the gap in r²SCAN with a U missed measured ones by 0.5 eV on average, and was about as often too wide as too narrow.", "r²SCAN+U can choose the wrong magnetic order, or give one to a crystal that really has none."], "structure": {"cell": {"a": 10.363, "b": 6.081, "c": 6.094, "beta": 125.53}, "sites": [["Mn", "2a", 0, 0, 0], ["Mn", "2c", 0, 0, 0.5], ["Mn", "4e", 0.25, 0.25, 0], ["Mn", "4i", 0.38, 0, 0.6237], ["O", "4i", 0.2226, 0, 0.7152], ["O", "4i", 0.2647, 0, 0.2121], ["O", "8j", 0.018, 0.2203, 0.7874]], "relaxed_in": "r²SCAN+U (U = 1.7 eV on Mn)", "starting_structure": "a guess, made by putting other elements into another crystal's structure, and relaxing or resizing it with learned potentials"}, "values": {"mean_charges_e": {"Mn": 1.72, "O": -1.29}, "charges_of_unlike_sites_e": {"Mn1": 1.81, "Mn2": 1.81, "Mn3": 1.82, "Mn4": 1.52}, "mean_basin_volumes_Å3": {"Mn": 9.3, "O": 12.6}}, "ground_state": {"method": "r²SCAN+U", "program": "our DFT code", "energy_above_hull_meV_per_atom": 27, "magnetic_order": "ferrimagnetic"}, "notes_on_the_results": {"notes": ["The remaining notes are on the crystal's structure and ground state.", "The crystal lies 27 meV per atom above another structure of this formula, a measured one (COD 9001963) in space group I4_1/amd."]}, "run_times": {"this_property": ["Our DFT code, r²SCAN+U single point with Bader charges (14 atoms, 6×6×6 k-mesh, spin-polarised): 63 s on 16 vCPUs (Intel Xeon)."]}}